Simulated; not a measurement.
{"formula": "PrH2", "space_group": "Fm-3m", "property": "relaxed structure and ground state", "method": {"name": "LDA", "program": "our DFT code", "in_general": "The crystal is relaxed with density functional theory in our DFT code, a plane-wave PAW code, using LDA, the local density approximation, with spin. DFT starts from a learned potential's guess (PET-MAD or PET-OMat) where that lies near the starting structure, and from the starting structure too where the guess goes far. A few collinear magnetic orders are tried wherever a moment survives, and the relaxation keeps the starting symmetry unless such an order lowers it. All this is at 0 K, for perfectly ordered crystals, without zero-point energy, spin–orbit coupling, a Hubbard U or long-range dispersion forces.", "caveats": ["Holding 4f in the core can leave false steps in formation energy against La and Lu, which keep it in the valence. We haven't measured them in LDA. A frozen 4f shell overstates the lanthanides' contraction. In our r²SCAN tests against measured cells, insulators' volumes were typically 2% too large with Pr or Nd and 1 to 2% too small with Dy to Tm, against 0.5% too large with Y, La or Lu.", "Its PAW files were made for PBE, and in tests two programs' LDA formation energies typically differed by 0.01 eV per atom, and by 0.02 in oxides.", "Our PAW files hold the 4f electrons of Pr in the core, as those of a trivalent ion, so its 4f moments and levels are left out unless a method treats that shell by name."]}, "notes": ["Pr is calculated as trivalent, with its 4f electrons held in the core, so their moment and levels are left out. Its PAW file is pslibrary's, regenerated by Quantum ESPRESSO 7.5's atomic code with an added f projector that was set by agreement with VASP.", "Holding 4f in the core can leave false steps in formation energy against La and Lu, which keep it in the valence. We haven't measured them in LDA. A frozen 4f shell overstates the lanthanides' contraction. In our r²SCAN tests against measured cells, insulators' volumes were typically 2% too large with Pr or Nd and 1 to 2% too small with Dy to Tm, against 0.5% too large with Y, La or Lu."], "structure": {"cell": {"a": 5.463}, "sites": [["Pr", "4a", 0, 0, 0], ["H", "8c", 0.25, 0.25, 0.25]], "relaxed_in": "LDA", "starting_structure": "a measured one, of the deuterated compound, from the Crystallography Open Database", "before_relaxation": {"space_group": "Fm-3m", "cell": {"a": 5.491}, "sites": [["Pr", "4a", 0, 0, 0], ["H", "8c", 0.25, 0.25, 0.25]]}}, "values": {"volume_Å3_per_atom": 13.59, "density_g_per_cm3": 5.82, "formation_energy_eV_per_atom": -0.748, "band_gap_eV": 0.0, "magnetic_order_without_4f_moments": "none"}, "measured": ["Measured at an unlisted temperature: a = 5.491 Å (Arons and Cable, Solid State Communications 55, 835, 1985; COD 1537670). That crystal had deuterium in place of hydrogen. The relaxed volume is 1.5% smaller."], "notes_on_the_results": {"notes": ["Relaxed PrH₂: space group Fm-3m, 3 atoms in the primitive cell, 13.59 Å³ per atom, 5.82 g/cm³", "Neighbours: Pr has 8 H at 2.37 Å and 12 Pr at 3.86 Å [PrH₈ cube]. H has 4 Pr at 2.37 Å.", "Formation energy: −0.748 eV per atom, from double hcp Pr (space group P6_3/mmc) and H₂ molecules.", "Magnetism: no moments. No lower state came from starting with parallel spins. Pr's 4f moment is left out, since its 4f electrons are held in the core.", "Band gap (LDA): none, so it is a metal. The density of states at the Fermi level, averaged over about 0.1 eV, is 0.27 per eV per atom."]}, "run_times": {"this_calculation": ["Our DFT code, LDA single point, 4 runs (3 atoms): from 1 s (9×9×9 k-mesh, light settings) to 2 s (9×9×9 k-mesh, spin-polarised, light settings) on 4 vCPUs (AMD EPYC), summing to 7 s.", "Our DFT code, LDA relaxation, 2 runs (3 atoms): 4 s (1,024 k-points, 5 steps) and 11 s (17×17×17 k-mesh, 4 steps) on 4 vCPUs (Intel Xeon).", "Our DFT code, LDA single point with band energies (3 atoms, 10×10×10 k-mesh, bands at 177 k-points): 2 s on 4 vCPUs (AMD EPYC).", "Together these used 96 vCPU-seconds."]}}